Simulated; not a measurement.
{"formula": "C15H13Cl2NOS", "space_group": "P-1", "property": "refractive index and optical absorption", "method": {"name": "r²SCAN+rVV10 by independent particles, moved to HSE06's gap, without excitons, local fields, phonons or spin–orbit coupling", "program": "dft", "known_error": "In our tests on three crystals of molecules or rare-gas atoms the refractive index was 6 to 9% too high, partly because their relaxed cells are denser than the measured ones."}, "notes": ["Local fields, which are strong in a molecule or a molecular ion, would lower the index most along its bonds, and can halve the birefringence, though they hardly changed a carbonate's.", "The onsets rest on HSE06's gap, which is too narrow in such crystals, and leave out excitons, which lower a real edge and so take back much of that error, or reverse it. In our two tests, that gap lay 0.3 and 0.4 eV above the measured edge of absorption.", "Coordinates of k are in the reciprocal axes of the conventional cell."], "caution": "The crystal's structure or ground state is in some doubt; see the notes after the results.", "values": {"refractive_index_at_long_wavelengths": 2.03, "electronic_permittivity": 4.13, "refractive_index_at_589_nm": 2.44, "refractive_index_at_589_nm_by_polarisation": {"at 36° from b": 1.59, "at 24° from a": 2.04, "at 30° from c": 3.34}, "birefringence_at_long_wavelengths": 0.926, "birefringence_at_589_nm": 1.746, "abbe_number": null, "onset_of_direct_absorption_at_1_per_μm_eV": 2.42, "onset_above_band_gap_eV": 0.07, "onset_of_direct_absorption_at_10_per_μm_eV": 2.45, "direct_absorption_at_589_nm_per_μm": 0, "efficiency_of_an_ideal_solar_cell_0.5_μm_thick_by_direct_absorption_percent": 11.8}, "structure": {"cell": {"a": 7.19, "b": 7.838, "c": 13.039, "alpha": 90.97, "beta": 78.8, "gamma": 73.45}, "sites": [["C", "2i", 0.0194, 0.277, 0.4426], ["C", "2i", 0.0675, 0.1313, 0.6093], ["C", "2i", 0.099, 0.365, 0.3655], ["C", "2i", 0.142, 0.2204, 0.517], ["C", "2i", 0.1365, 0.9741, 0.7648], ["C", "2i", 0.159, 0.8287, 0.929], ["C", "2i", 0.2011, 0.0477, 0.6765], ["C", "2i", 0.2318, 0.3474, 0.9398], ["C", "2i", 0.2495, 0.8992, 0.8411], ["C", "2i", 0.2561, 0.7605, 0.0073], ["C", "2i", 0.3142, 0.27, 0.4909], ["C", "2i", 0.4547, 0.6325, 0.1715], ["C", "2i", 0.447, 0.8997, 0.8368], ["C", "2i", 0.4561, 0.7559, 1.0006], ["C", "2i", 0.4526, 0.1695, 0.0867], ["H", "2i", -0.0181, 0.9748, 0.7808], ["H", "2i", 0.0057, 0.8311, 0.9355], ["H", "2i", 0.1217, 0.7492, 0.5518], ["H", "2i", 0.1614, 0.3834, 1.0223], ["H", "2i", 0.1792, 0.7085, 0.0735], ["H", "2i", 0.173, 0.4606, 0.8963], ["H", "2i", 0.193, 0.2314, 0.9127], ["H", "2i", 0.3034, 0.1615, 0.092], ["H", "2i", 0.354, 0.0476, 0.6554], ["H", "2i", 0.3251, 0.7409, 0.2101], ["H", "2i", 0.4076, 0.5144, 0.1574], ["H", "2i", 0.4436, 0.3996, 0.775], ["H", "2i", 0.478, 0.0413, 0.227], ["O", "2i", 0.1087, 0.8664, 0.374], ["N", "2i", 0.4437, 0.316, 0.925], ["S", "2i", 0.3257, 0.3842, 0.3797], ["Cl", "2i", 0.0036, 0.5448, 0.7366], ["Cl", "2i", 0.489, 0.759, 0.4488]], "relaxed_in": "r²SCAN+rVV10", "starting_structure": "a measured one from the Crystallography Open Database"}, "ground_state": {"method": "r²SCAN+rVV10", "program": "dft", "energy_above_hull_meV_per_atom": 274, "magnetic_order": "none"}, "notes_on_the_results": {"notes": ["Every transition is moved up by 0.58 eV, which makes the least direct gap 2.42 eV, as in HSE06. The band gap in HSE06 is 2.35 eV, and without phonons nothing is absorbed between the two.", "The transition across r²SCAN+rVV10's least direct gap, at a point near k = (0.35, −0.03, 0.29), is weak: its Kane energy 2|p|²/m is 0.03 eV, as a mean over polarisations. The first transition at that point whose mean Kane energy is 1 eV or more lies 0.11 eV higher. But absorption is strong just above that gap, so the transition across the least direct gap doesn't describe the edge.", "Some polarisation reaches 1 per μm at 2.42 eV, and at 3.70 eV all of them do, a spread of 1.28 eV. The first polarisation lies at 34° from c and the last at 35° from b, 88° apart.", "Up to 9 eV, the mean ε₂, smoothed by 0.1 eV, has peaks of 10 at 2.7 eV, 2.0 at 4.3 eV, 2.4 at 5.7 eV and 1.7 at 7.7 eV.", "The mean index rises by 1.1662 from 656 to 486 nm, for an Abbe number of 1.2, which doesn't count, since the crystal absorbs at or near those wavelengths.", "Sunlight (AM1.5G) offers 8.2 mA/cm² above the band gap of 2.35 eV, of which a film 500 nm thick on a mirror, with no reflection at its front, absorbs 6.3 by direct transitions. With only the radiative loss of a perfect absorber with that gap, a film's efficiency would be 11.8%.", "The remaining notes are on the crystal's structure and ground state.", "Its volume ends 8% smaller than in the measured structure from which it began. The calculation leaves out thermal and zero-point expansion.", "In our tests on crystals of molecules, so narrow a gap in r²SCAN+rVV10 was typically 25 to 40% narrower than HSE06's, which may itself be too narrow."]}, "run_times": {"this_property": ["HSE06 single point with band energies (66 atoms, 18 k-points, bands at 8 k-points): 2.0 min on 32 vCPUs (Intel Xeon).", "r²SCAN+rVV10 single point with independent-particle optics (66 atoms, 30 k-points, 268 bands, k·p interpolation between the k-points): 49 s on 16 vCPUs (AMD EPYC).", "r²SCAN+rVV10 single point with independent-particle optics (66 atoms, 30 k-points, 1 k-point for the optics, 86 empty bands): 35 s on 16 vCPUs (AMD EPYC).", "Together these used 86 vCPU-minutes."]}}